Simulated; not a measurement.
{"formula": "CsSnI3", "space_group": "Pnma", "property": "relaxed structure and ground state", "method": {"name": "r²SCAN+rVV10", "program": "dft", "spin_orbit_shift_from": {"band gap": "r²SCAN+rVV10+SOC", "formation energy": "r²SCAN+rVV10+SOC"}, "in_general": "The crystal is relaxed with density functional theory in a plane-wave PAW code, using r²SCAN+rVV10, with spin. That is r²SCAN, a meta-GGA functional, with the nonlocal rVV10 term for dispersion forces. DFT starts from a learned potential's guess (PET-MAD or PET-OMat) where that lies near the starting structure, and from the starting structure too where the guess goes far. A few collinear magnetic orders are tried wherever a moment survives, and the relaxation keeps the starting symmetry unless such an order lowers it. All this is at 0 K, for perfectly ordered crystals, without zero-point energy, spin–orbit coupling or a Hubbard U.", "caveats": ["The edges weren't searched for, so the gap with spin–orbit coupling may be narrower.", "Two forms have this group. This is the yellow one, and the black perovskite is calculated apart."]}, "structure": {"cell": {"a": 10.393, "b": 4.711, "c": 17.707}, "sites": [["Cs", "4c", 0.0856, 0.25, 0.1694], ["Sn", "4c", 0.3442, 0.25, 0.9383], ["I", "4c", 0.204, 0.25, 0.791], ["I", "4c", 0.3349, 0.25, 0.4993], ["I", "4c", 0.4678, 0.25, 0.1183]], "relaxed_in": "r²SCAN+rVV10", "starting_structure": "a measured one from the Crystallography Open Database", "before_relaxation": {"space_group": "Pnma", "cell": {"a": 10.349, "b": 4.763, "c": 17.684}, "sites": [["Cs", "4c", 0.0862, 0.25, 0.1696], ["Sn", "4c", 0.343, 0.25, 0.937], ["I", "4c", 0.204, 0.25, 0.7913], ["I", "4c", 0.3334, 0.25, 0.4993], ["I", "4c", 0.4694, 0.25, 0.1182]]}}, "values": {"volume_Å3_per_atom": 43.35, "density_g_per_cm3": 4.84, "formation_energy_eV_per_atom": -1.071, "cohesive_energy_eV_per_atom": 2.79, "band_gap_eV": 2.3, "least_direct_gap_eV": 2.37, "formation_energy_with_spin_orbit_eV_per_atom": -1.053, "band_gap_with_spin_orbit_eV": 2.15, "magnetic_order": "none"}, "measured": ["Measured at 300 K: a = 10.349 Å, b = 4.763 Å and c = 17.684 Å (Chung et al., Journal of the American Chemical Society, 2012; COD 4117956). The relaxed volume is 0.5% smaller. In the measured cell, the relaxed fractional coordinates put every atom within 0.03 Å of its measured place."], "notes_on_the_results": {"notes": ["Relaxed CsSnI₃: space group Pnma, 20 atoms in the primitive cell, 43.35 Å³ per atom, 4.84 g/cm³", "Neighbours: Cs has 9 I at 3.87 to 4.07 Å. Sn has 6 I at 2.99 to 3.44 Å [SnI₆ octahedron, uneven bonds, angles 84 to 95°]. I1 has 1 Sn at 2.99 Å and 4 Cs (2 at 3.87 and 2 at 3.89 Å). I2 has 2 Sn at 3.19 Å (95° apart) and 3 Cs (2 at 3.91 and 1 at 3.96 Å). I3 has 3 Sn (2 at 3.22 and 1 at 3.44 Å) and 2 Cs at 3.95 and 4.07 Å.", "Formation energy: −1.071 eV per atom, from bcc Cs (space group Im-3m), grey Sn (space group Fd-3m) and solid I₂ (space group Cmce).", "Magnetism: no moments survive from a start with parallel spins.", "Band gap (r²SCAN+rVV10): 2.30 eV, indirect, from a point near k = (0, 0.17, 0) to a point near k = (0.46, 0, 0). The least direct gap is 2.37 eV, at a point near k = (0.34, 0, 0). Here k is in the reciprocal axes of the conventional cell.", "Band gap in r²SCAN+rVV10, with spin–orbit coupling: 2.15 eV, against 2.30 eV without it. The edges weren't searched for, so the gap with it may be narrower. With it the least direct gap is 2.20 eV.", "In r²SCAN+rVV10 the coupling raises the formation energy by 0.018 eV per atom, to −1.053."]}, "run_times": {"this_calculation": ["r²SCAN+rVV10 single point, 2 runs (20 atoms): 23 s (8 k-points) and 84 s (12 k-points, spin-polarised) on 4 vCPUs (Intel Xeon).", "r²SCAN+rVV10 relaxation, 2 runs (20 atoms): 11 s (48 k-points, 2 steps) and 21 s (12 k-points, 8 steps) on 16 vCPUs (AMD EPYC).", "r²SCAN+rVV10 single point with band energies, 3 runs (20 atoms, 12 k-points): from 7 s (bands at 7 k-points) to 26 s (bands at 37 k-points) on 16 vCPUs, summing to 43 s.", "r²SCAN+rVV10+SOC single point with band energies (20 atoms, 8 k-points, bands at 14 k-points): 77 s on 16 vCPUs (Intel Xeon).", "Together these used 48 vCPU-minutes."]}}